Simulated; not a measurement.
{"formula": "PbZrO3", "space_group": "P4mm", "property": "band gap under pressure", "method": {"name": "r²SCAN, from cells of slightly less and more volume with the shape and atoms relaxed, at 0 K", "program": "dft", "known_error": "In our tests of r²SCAN on nine mostly stiff crystals without moments, the gap's dE/d ln V was on average 1.0 eV from the measured one and its dE/dP 7 meV per GPa, though a soft crystal's error per GPa can be many times that."}, "notes": ["The slopes leave out spin–orbit coupling, which can change them.", "The remaining notes are on the crystal's structure and ground state.", "The gap in r²SCAN is typically 20 to 30% too narrow, by our tests.", "With spin–orbit coupling a gap in r²SCAN is usually too narrow, so it needn't be nearer the real one than the gap without."], "caution": "Some of these results are doubtful; see the notes after them.", "values": {"gap_slope_with_pressure_meV_per_GPa": 5.8, "gap_slope_with_log_volume_eV": -0.75, "least_direct_gap_slope_with_log_volume_eV": 1.13, "hydrostatic_bulk_modulus_GPa": 129}, "measured": ["Measured on PbZrO3 (Pbam): bulk modulus 102 GPa.", "Measured on PbZrO3 (orthorhombic (I), Pbam): bulk modulus 154 GPa (Birch-Murnaghan fit with K' fixed at 4, high-pressure X-ray diffraction).", "Measured on PbZrO3 (orthorhombic perovskite, Pbam): bulk modulus 154 GPa."], "structure": {"cell": {"a": 4.134, "c": 4.281}, "sites": [["Pb", "1a", 0, 0, 0], ["Zr", "1b", 0.5, 0.5, 0.4279], ["O", "1b", 0.5, 0.5, 0.8878], ["O", "2c", 0.5, 0, 0.3483]], "relaxed_in": "r²SCAN", "starting_structure": "a calculated one from the Open Quantum Materials Database"}, "ground_state": {"method": "r²SCAN", "program": "dft", "energy_above_hull_meV_per_atom": 48, "band_gap_eV": 2.6, "band_gap_with_spin_orbit_eV": 2.32, "magnetic_order": "none"}, "notes_on_the_results": {"notes": ["With 2% less and more volume (steps of 0.02 in ln V), and the shape and atoms relaxed, the pressure changes by +2.78 and −2.39 GPa, which is a bulk modulus of 129 GPa. Each 1% of volume changes a by 0.26% and c by 0.48%.", "The r²SCAN gap changes by +15 meV when squeezed and by −15 meV when stretched, so dE/d ln V is −0.75 eV and dE/dP is 5.8 meV per GPa.", "The least direct gap changes by −24 meV when squeezed and by +21 meV when stretched, so its dE/d ln V is 1.13 eV and its dE/dP is −8.8 meV per GPa.", "A small strain leads to a lower energy, so the structure may be unstable, and these results are for it with its symmetry kept.", "A slope of under 1 eV in the volume is within the method's error, so even its sign is unsure.", "The remaining notes are on the crystal's structure and ground state.", "Another structure of this formula, a measured one (COD 2003071) in space group Pbam, lies 14 meV per atom below the crystal."]}, "run_times": {"this_property": ["r²SCAN relaxation in a fixed cell, 7 runs (5 atoms, 500 k-points): from 8 s (3 steps) to 15 s (4 steps) on 4 vCPUs (AMD EPYC), summing to 87 s.", "r²SCAN single point with band energies, 3 runs (5 atoms, 128 k-points, bands at 56 k-points): 5 to 6 s each on 4 vCPUs (AMD EPYC), summing to 17 s.", "Together these used 6.9 vCPU-minutes."]}}